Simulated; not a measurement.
{"formula": "Cs2Li3I5", "space_group": "C2/m", "property": "Bader charges", "method": {"name": "r²SCAN+rVV10, with Bader's analysis of the density", "program": "our DFT code", "known_error": "In our tests on over 100 crystals, our DFT code's and VASP's mean charges of an element differed by 0.01 e in the median, and by about 0.3 e at most, in perchlorates, where our DFT code's match a calculation with all the electrons."}, "notes": ["A Bader charge is not an oxidation state: in a salt it's usually smaller, and in an alloy it also counts how the atoms share the space.", "Our own script averages the atoms' charges, and gives any maximum of the density on a bond between two like atoms of a non-metal or metalloid to those atoms.", "The values leave out spin–orbit coupling.", "The remaining notes are on the crystal's structure and ground state.", "The gap of a halide in r²SCAN+rVV10 is typically 25 to 35% too narrow, by our tests.", "With spin–orbit coupling a gap in r²SCAN+rVV10 is usually too narrow, so it needn't be nearer the real one than the gap without."], "structure": {"cell": {"a": 16.652, "b": 4.653, "c": 10.834, "beta": 115.58}, "sites": [["Cs", "4i", 0.1841, 0, 0.7256], ["Li", "2a", 0, 0, 0], ["Li", "4i", 0.4489, 0, 0.7071], ["I", "2d", 0, 0.5, 0.5], ["I", "4i", 0.1418, 0, 0.3079], ["I", "4i", 0.3972, 0, 0.0588]], "relaxed_in": "r²SCAN+rVV10", "starting_structure": "a calculated one from the Materials Project"}, "values": {"mean_charges_e": {"Cs": 0.82, "Li": 0.9, "I": -0.87}, "mean_basin_volumes_Å3": {"Cs": 39.9, "Li": 4.2, "I": 57.0}}, "ground_state": {"method": "r²SCAN+rVV10", "program": "our DFT code", "energy_above_hull_meV_per_atom": 0, "magnetic_order": "none"}, "run_times": {"this_property": ["Our DFT code, r²SCAN+rVV10 single point with Bader charges (10 atoms, 108 k-points): 13 s on 16 vCPUs (AMD EPYC)."]}}